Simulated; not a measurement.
{"material": "amorphous Si₆₉H₂₀N₁₁ at 2.355 g/cm³", "family": "covalent amorphous films", "design": {"base": "Si", "second": "N", "second_percent": 11, "third": "H", "third_percent": 20, "fourth": null, "fourth_percent": 0, "packing": 101}, "nominal_atomic_percent": {"H": 20.0, "N": 11.0, "Si": 69.0}, "method": "One cell of this glass, which learned potentials quenched from the melt and DFT then relaxed. One cell's values scatter about the glass's. Springs hindered gas molecules from forming while it was hot, and where there is Si they also hinder any O from bonding to C or H. The density is an input. So fast a quench leaves far more dangling bonds than a real film has, and the composition may really crystallise or unmix. VASP then calculated the cells in r²SCAN+rVV10 at one k-point, without spin. A cell counts as relaxed if no force is over 0.15 eV/Å. A learned potential proposes how the ions follow a strain or a field, and directions in which it slides are pinned. That can leave one cell's modulus a fifth too high. The moduli are Voigt's averages, an upper bound. Neighbours are counted within 0.4 Å of the sum of their covalent radii but not across four-membered rings, and their means are over the atoms other than hydrogen. The mean bond length averages each kind of bond's median, and leaves out bonds to hydrogen. The formation energy is from the elements' crystals and molecules, whose runs had their own cutoff and k-meshes, with no correction. The electrons' responses are plain r²SCAN's. The spectrum is of independent electrons on a finer mesh, with the empty bands raised by HSE06's shift. The index is at 633 nm, from ε∞ in a finite field, with that spectrum's dispersion. A defect's absorption can pull a cell's index below √ε∞.", "check_against_measurements": {"summary": "Against measurements on deposited films, at their measured densities, this method's mean error, and its root-mean-square error in a change, were: Young's modulus 15% high and 31% (9 cases, and 4 with no value); index 31% high and 76% (10 cases, and 7 with no value); dielectric constant κ 4% low and 23% (13 cases, and 1 with no value). Over amorphous materials of all sorts, they were 1% high and 2% for 50 bond lengths, and 1% high and 13% for 53 coordination numbers. The index did no better than predicting no change. No formation energy or thermal conductivity was compared.", "properties": {"Young's modulus": {"bar": "missed, with an error in a change of 31%, against a bar of 22% and 143% for predicting no change", "least_change_taken_as_resolved": "37%"}, "dielectric constant κ": {"bar": "missed, with an error in a change of 23%, against a bar of 15% and 40% for predicting no change", "least_change_taken_as_resolved": "27%"}, "mean bond length": {"bar": "missed, with an error in a change of 2.7% among films, against a bar of 2% and 22% for predicting no change", "least_change_taken_as_resolved": "4%"}, "mean coordination number": {"bar": "missed, with an error in a change of 13% (15% among films), against a bar of 10% and 69% for predicting no change", "least_change_taken_as_resolved": "17%"}}, "failed": {"refractive index": "an error in a change of 76%, against a bar of 3.5% and 18% for predicting no change"}}, "atoms_in_the_cell": {"H": 23, "N": 13, "Si": 80}, "density_g_per_cm3": 2.355, "youngs_modulus_gpa": 119.482, "mean_coordination": 3.839, "mean_bond_length_angstrom": 2.209, "formation_energy_ev_per_atom": 0.009, "pressure_gpa": 2.824, "static_dielectric_constant": 14.297, "refractive_index": 3.819, "bulk_modulus_gpa": 82.566, "shear_modulus_gpa": 47.458, "electronic_dielectric_constant": 12.059, "hse06_gap_between_levels_at_gamma_ev": 0.811, "failures": [], "structure_from_the_learned_potential": {"cubic_cell_side_angstrom": 12.002, "positions_angstrom": {"H": [[1.367, 6.263, 4.462], [11.243, 7.48, 4.588], [6.294, 0.002, 2.818], [0.262, 8.991, 7.766], [11.028, 6.05, 1.319], [10.57, 5.028, 5.701], [6.405, 10.286, 4.415], [11.39, 7.605, 6.724], [9.447, 0.791, 4.033], [3.022, 6.052, 5.134], [8.092, 1.099, 1.107], [11.439, 5.375, 3.534], [1.201, 8.121, 5.273], [0.901, 4.787, 6.283], [7.542, 8.198, 5.868], [10.444, 1.995, 1.322], [10.231, 0.375, 8.378], [9.455, 6.907, 5.597], [9.764, 6.641, 2.788], [2.599, 4.709, 1.778], [1.685, 7.264, 6.851], [5.887, 0.6, 0.807], [9.426, 0.126, 11.842]], "N": [[3.91, 8.873, 6.969], [7.506, 6.445, 3.954], [6.263, 7.796, 8.161], [2.015, 10.847, 8.075], [2.299, 8.374, 9.165], [7.576, 5.783, 6.839], [4.68, 10.115, 9.19], [5.369, 6.915, 5.67], [3.773, 6.317, 8.001], [10.362, 10.297, 2.077], [7.71, 5.979, 9.781], [9.275, 7.53, 8.15], [8.744, 0.265, 3.523]], "Si": [[2.391, 0.457, 7.478], [9.687, 4.126, 4.902], [10.106, 3.27, 0.609], [0.136, 6.652, 3.762], [3.142, 4.675, 10.96], [7.238, 10.038, 1.73], [3.453, 1.169, 1.577], [6.996, 2.506, 9.765], [1.904, 7.475, 0.223], [10.398, 8.844, 1.064], [2.127, 6.911, 8.207], [10.406, 7.062, 9.44], [3.886, 9.921, 1.969], [2.174, 2.647, 10.588], [3.772, 9.684, 5.422], [5.008, 3.742, 4.533], [4.831, 7.447, 7.201], [0.312, 5.656, 9.056], [4.434, 5.172, 9.128], [3.586, 1.391, 9.22], [8.045, 8.02, 0.794], [0.45, 7.954, 1.899], [11.772, 10.911, 5.609], [4.09, 8.004, 0.765], [3.968, 4.683, 1.116], [1.052, 3.392, 5.781], [10.444, 10.697, 9.397], [3.945, 11.398, 0.226], [9.9, 1.293, 7.238], [8.883, 2.995, 8.513], [7.245, 0.046, 0.492], [5.089, 3.022, 8.502], [11.786, 4.82, 0.946], [8.82, 5.573, 3.23], [2.728, 3.144, 4.178], [6.136, 5.797, 10.555], [7.079, 6.826, 5.552], [4.394, 5.973, 4.597], [6.28, 0.62, 5.833], [6.057, 2.857, 6.42], [11.834, 11.24, 2.191], [3.938, 12.001, 5.659], [8.97, 6.029, 11.007], [1.021, 3.589, 2.474], [1.536, 2.081, 0.742], [5.142, 2.741, 1.282], [0.294, 10.47, 7.831], [8.08, 10.644, 8.862], [6.762, 7.437, 2.722], [7.077, 0.23, 10.211], [1.922, 10.976, 11.289], [0.27, 0.579, 4.06], [1.619, 9.813, 2.623], [8.261, 11.557, 6.698], [8.14, 4.221, 1.417], [1.077, 5.608, 11.219], [2.694, 0.859, 3.817], [7.122, 0.878, 3.686], [9.588, 10.0, 5.453], [0.29, 0.262, 0.196], [1.517, 9.512, 4.885], [6.655, 3.034, 2.975], [9.955, 7.898, 6.566], [1.37, 8.894, 10.549], [4.848, 11.61, 10.091], [5.518, 9.387, 3.601], [3.212, 9.613, 8.371], [8.047, 4.116, 6.648], [10.344, 2.773, 10.321], [0.361, 1.827, 7.346], [6.569, 3.774, 11.695], [10.468, 0.491, 10.848], [9.014, 10.578, 3.163], [6.177, 9.139, 9.296], [0.35, 3.257, 9.243], [11.52, 2.793, 4.123], [6.027, 7.971, 11.422], [11.046, 8.92, 10.732], [4.724, 6.466, 2.322], [7.715, 6.775, 8.253]]}}, "structure_relaxed_by_dft": {"cubic_cell_side_angstrom": 12.002, "positions_angstrom": {"H": [[1.453, 6.243, 4.328], [11.307, 7.417, 4.635], [6.286, 0.042, 2.875], [0.263, 8.95, 7.746], [10.983, 6.017, 1.231], [10.584, 5.054, 5.725], [6.433, 10.162, 4.642], [11.398, 7.631, 6.659], [9.484, 0.861, 3.997], [3.01, 6.081, 5.226], [8.173, 1.159, 1.067], [11.453, 5.332, 3.54], [1.219, 8.118, 5.215], [0.868, 4.819, 6.279], [7.595, 8.197, 5.89], [10.435, 1.944, 1.396], [10.247, 0.421, 8.452], [9.473, 6.898, 5.527], [9.781, 6.682, 2.827], [2.497, 4.771, 1.717], [1.715, 7.287, 6.814], [5.929, 0.801, 0.771], [9.457, 0.034, 11.825]], "N": [[3.903, 8.899, 6.971], [7.508, 6.435, 3.965], [6.284, 7.82, 8.155], [2.0, 10.841, 8.109], [2.298, 8.362, 9.173], [7.558, 5.775, 6.822], [4.694, 10.113, 9.2], [5.378, 6.973, 5.659], [3.808, 6.348, 8.003], [10.275, 10.296, 2.036], [7.734, 5.957, 9.721], [9.3, 7.515, 8.086], [8.749, 0.326, 3.536]], "Si": [[2.391, 0.45, 7.49], [9.714, 4.149, 4.907], [10.086, 3.199, 0.648], [0.154, 6.612, 3.745], [3.152, 4.707, 10.962], [7.116, 10.193, 1.858], [3.446, 1.175, 1.557], [6.999, 2.508, 9.792], [1.872, 7.453, 0.251], [10.293, 8.833, 1.007], [2.159, 6.922, 8.171], [10.443, 6.982, 9.348], [3.816, 9.919, 1.945], [2.201, 2.661, 10.587], [3.741, 9.707, 5.415], [5.024, 3.79, 4.572], [4.851, 7.488, 7.197], [0.373, 5.634, 8.995], [4.453, 5.205, 9.138], [3.601, 1.4, 9.219], [7.901, 8.189, 0.95], [0.325, 7.898, 1.862], [11.788, 10.892, 5.588], [4.077, 7.985, 0.778], [3.91, 4.675, 1.137], [1.075, 3.425, 5.781], [10.456, 10.65, 9.372], [4.003, 11.409, 0.237], [9.919, 1.275, 7.267], [8.885, 2.998, 8.521], [7.248, 0.129, 0.519], [5.088, 3.05, 8.523], [11.766, 4.785, 0.913], [8.837, 5.6, 3.229], [2.738, 3.176, 4.171], [6.174, 5.787, 10.538], [7.086, 6.844, 5.548], [4.366, 6.006, 4.641], [6.264, 0.622, 5.868], [6.066, 2.857, 6.453], [11.76, 11.227, 2.169], [3.929, 0.017, 5.655], [9.123, 5.586, 10.704], [1.046, 3.607, 2.46], [1.53, 2.091, 0.724], [5.115, 2.755, 1.289], [0.294, 10.429, 7.813], [8.098, 10.665, 8.859], [6.661, 7.429, 2.798], [7.091, 0.235, 10.223], [1.929, 10.813, 11.531], [0.264, 0.563, 4.038], [1.527, 9.775, 2.512], [8.262, 11.566, 6.695], [8.126, 4.183, 1.483], [1.066, 5.601, 11.195], [2.701, 0.882, 3.804], [7.123, 0.929, 3.736], [9.582, 10.005, 5.429], [0.295, 0.256, 0.212], [1.52, 9.501, 4.8], [6.622, 3.059, 3.007], [9.956, 7.897, 6.496], [1.341, 8.845, 10.554], [4.858, 11.619, 10.093], [5.533, 9.433, 3.659], [3.216, 9.615, 8.394], [8.06, 4.117, 6.64], [10.355, 2.744, 10.345], [0.388, 1.845, 7.34], [6.593, 3.801, 11.727], [10.491, 0.431, 10.829], [8.99, 10.629, 3.186], [6.201, 9.149, 9.31], [0.355, 3.252, 9.249], [11.539, 2.793, 4.13], [6.066, 7.942, 11.426], [11.013, 8.849, 10.694], [4.659, 6.443, 2.354], [7.725, 6.787, 8.213]]}}, "run_times": ["melt and quenches on learned NEPs in LAMMPS, and an anneal on PET-MAD-S 1.6, 6 runs (116 atoms): 5,629 to 7,673 s each on 4 vCPUs (AMD EPYC).", "r²SCAN+rVV10 relaxation in VASP, 6 runs (116 atoms): 468 to 2,262 s each on 16 vCPUs (AMD EPYC, Intel Xeon).", "r²SCAN response to a field in VASP, 4 runs (116 atoms): 1,038 to 3,232 s each on 16 vCPUs (AMD EPYC, Intel Xeon).", "r²SCAN+rVV10 force constants in VASP, 4 runs (116 atoms): 594 to 1,148 s each on 16 vCPUs (AMD EPYC, Intel Xeon).", "r²SCAN+rVV10 elastic constants in VASP, 6 runs (116 atoms): 834 to 2,010 s each on 16 vCPUs (AMD EPYC, Intel Xeon).", "HSE06 levels in VASP, 4 runs (116 atoms): 101 to 311 s each on 16 vCPUs (AMD EPYC, Intel Xeon).", "r²SCAN optical spectrum in VASP, 4 runs (116 atoms): 474 to 820 s each on 16 vCPUs (AMD EPYC, Intel Xeon)."]}